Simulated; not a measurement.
{"formula": "Na3BiMg2O6", "space_group": "C2/m", "property": "dielectric response", "method": {"name": "r²SCAN perturbation theory, at 0 K", "program": "dft", "known_error": "In our tests of r²SCAN on salts of Pb or Bi, without spin–orbit coupling, the static permittivity was typically 17% from the measured one and up to 68% (12 crystals), and no electronic permittivity under 10 was compared with a measurement."}, "notes": ["The indices and the reflectance, at normal incidence, hold well below the gap and above the vibrations, and the polarisability is by Clausius and Mossotti's relation. A single permittivity is a mean over directions, and the single index and the reflectance follow from the mean electronic permittivity. The principal indices are listed lowest first, and the birefringence is their spread.", "Tensors have x along a and y in the plane of a and b, and a Born tensor is that of the atom at its site's listed position, with a row for each direction of the field. An element's sites are numbered in the structure's order.", "The listed frequencies are harmonic, at Γ and transverse, with each degenerate set given once. Stability away from Γ wasn't calculated.", "The remaining notes are on the crystal's structure and ground state.", "The gap in r²SCAN is typically 20 to 30% too narrow, by our tests."], "values": {"static_permittivity": 8.82, "electronic_permittivity": 3.38, "ionic_permittivity": 5.43, "refractive_index": 1.84, "principal_refractive_indices": [1.735, 1.888, 1.89], "birefringence": 0.155, "reflectance_below_the_gap": 0.087, "electronic_polarisability_Å3_per_formula_unit": 14.6, "static_permittivity_tensor": [[9.81, 0, 0.01], [0, 9.82, 0], [0.01, 0, 6.82]], "electronic_permittivity_tensor": [[3.57, 0, -0.01], [0, 3.57, 0], [-0.01, 0, 3.01]], "born_charges_e": [{"site": "Na1", "mean": 1.1, "tensor": [[1.16, 0, -0.04], [0, 0.79, 0], [-0.03, 0, 1.36]]}, {"site": "Na2", "mean": 1.1, "tensor": [[0.89, 0, 0.02], [0, 1.07, 0], [0.02, 0, 1.36]]}, {"site": "Bi", "mean": 3.95, "tensor": [[4.33, 0, -0.03], [0, 4.34, 0], [0.01, 0, 3.17]]}, {"site": "Mg", "mean": 1.9, "tensor": [[2.29, 0, 0.01], [0, 2.29, 0], [0, 0, 1.13]]}, {"site": "O1", "mean": -1.83, "tensor": [[-2.2, 0, 0.2], [0, -1.71, 0], [0.27, 0, -1.58]]}, {"site": "O2", "mean": -1.85, "tensor": [[-1.86, 0.23, -0.1], [0.2, -2.1, 0.18], [-0.13, 0.23, -1.59]]}], "infrared_active_frequencies_cm-1": [159, 164, 165, 224, 230, 237, 280, 295, 298, 317, 326, 349, 353, 404, 419, 518, 523, 524], "permittivity_that_each_adds": [0.11, 0.01, 0.08, 0.05, 0.09, 0.04, 0.73, 0.13, 0.31, 0.01, 0.03, 1.61, 1.58, 0.11, 0.0, 0.17, 0.13, 0.23], "other_optical_frequencies_cm-1": [211, 224, 232, 279, 302, 304, 342, 346, 350, 423, 424, 462, 492, 497, 568], "highest_polar_longitudinal_frequency_cm-1": 617}, "structure": {"cell": {"a": 5.426, "b": 9.402, "c": 5.7, "beta": 108.42}, "sites": [["Na", "2a", 0, 0, 0], ["Na", "4g", 0, 0.3278, 0], ["Bi", "2d", 0, 0.5, 0.5], ["Mg", "4h", 0, 0.1664, 0.5], ["O", "4i", 0.2395, 0, 0.7088], ["O", "8j", 0.2346, 0.3348, 0.7085]], "relaxed_in": "r²SCAN", "starting_structure": "a calculated one from the Materials Cloud three-dimensional crystals database, as copied in the data set Massive Atomic Diversity"}, "ground_state": {"method": "r²SCAN", "program": "dft", "energy_above_hull_meV_per_atom": 0, "magnetic_order": "none"}, "notes_on_the_results": {"notes": ["Of the 5.43 that the ions add to the mean permittivity, 1.61 comes from the vibration at 349 cm⁻¹ (kinetic energy 59% O and 39% Mg), 1.58 from that at 353 cm⁻¹ (55% O and 41% Mg) and 0.73 from that at 280 cm⁻¹ (52% Na and 39% O). The lowest vibration that adds 0.1 or more is at 159 cm⁻¹ (80% Na and 18% Bi), and adds 0.11. The polar vibrations' mean frequency, weighted by what each adds and taken over inverse squares, is 315 cm⁻¹.", "The lowest optical vibration's kinetic energy is 80% Na and 18% Bi, and the highest one's 100% O.", "The structure's symmetry forbids piezoelectricity."]}, "run_times": {"this_property": ["r²SCAN DFPT Γ-point phonons, permittivity and Born charges with their ground state (12 atoms, 5×5×5 k-mesh, further k-points of its own for the field's response): 29 s on 16 vCPUs (AMD EPYC)."]}}